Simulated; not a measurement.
{"formula": "SrAu2F12", "space_group": "P-4m2", "property": "Pockels effect", "method": {"name": "r²SCAN perturbation theory for χ⁽²⁾, the Raman tensors and the Born charges, and r²SCAN+rVV10 finite displacements for the vibrations at Γ, in a clamped cell at 0 K and at low optical frequency", "program": "The DFT code, with our own scripts for combining those by Veithen, Gonze and Ghosez's formula", "known_error": "In our tests of χ⁽²⁾, from which the electrons' part follows, on 17 crystals with gaps over 1.5 eV in r²SCAN, a main entry was typically 15% from the one measured with infrared light and at worst 3 times it, in NaNO₂, and small entries were far rougher."}, "notes": ["The electrons' response keeps r²SCAN's own gap, which is about 2.3 eV on its k-mesh, though a mesh can miss the band edges. The electrons' part of r doesn't rest on the vibrations, and is given for its own best directions.", "The values leave out spin–orbit coupling.", "The remaining notes are on the crystal's structure and ground state.", "In our tests on compounds of Rh, Ir, Pd, Pt or Au with oxygen or a halogen, the gap in r²SCAN+rVV10 was typically 30 to 50% narrower than HSE06's, which may itself be too wide.", "With spin–orbit coupling a gap in r²SCAN+rVV10 is usually too narrow, so it needn't be nearer the real one than the gap without."], "structure": {"cell": {"a": 6.08, "c": 6.505}, "sites": [["Sr", "1a", 0, 0, 0], ["Au", "2g", 0, 0.5, 0.2587], ["F", "2g", 0, 0.5, 0.549], ["F", "2g", 0, 0.5, 0.9637], ["F", "8l", 0.2087, 0.2647, 0.2491]], "relaxed_in": "r²SCAN+rVV10", "starting_structure": "a guess, made by putting other elements into another crystal's structure, and relaxing or resizing it with learned potentials"}, "values": {"largest_r_pm_per_V": null, "largest_n3r_pm_per_V": null, "largest_n3r_over_the_permittivity_along_the_field_pm_per_V": null, "largest_electrons_part_pm_per_V": 0.35, "refractive_indices_for_light_polarised": {"across c": 1.57, "along c": 1.581}}, "ground_state": {"method": "r²SCAN+rVV10", "program": "dft", "energy_above_hull_meV_per_atom": 0, "magnetic_order": "none"}, "notes_on_the_results": {"notes": ["No r is given. A vibration at Γ is imaginary, at 56i cm⁻¹, so in r²SCAN+rVV10 the crystal would distort, unless zero-point motion or heat holds it. The ions' response is given only at a minimum. That vibration's kinetic energy is 81% F and 17% Sr. Moving the atoms along the vibration at 56i cm⁻¹ would lower the space group to Pm or C2, or further, depending on how its components are combined."]}, "run_times": {"this_property": ["r²SCAN DFPT Raman tensors and χ⁽²⁾ with their ground state (15 atoms, 4×4×4 k-mesh, 5×5×5 k-mesh for the density and further k-points of its own for the field's response): 2.7 min on 16 vCPUs (AMD EPYC).", "r²SCAN+rVV10 finite-difference Γ-point phonons with their ground state (15 atoms, 64 k-points): 52 s on 16 vCPUs (AMD EPYC).", "r²SCAN DFPT permittivity and Born charges with their ground state (15 atoms, 64 k-points, further k-points of its own for the field's response): 25 s on 16 vCPUs (AMD EPYC).", "Together these used 64 vCPU-minutes."]}}